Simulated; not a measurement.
{"formula": "Y2TiSnO7", "space_group": "Imma", "property": "infrared spectrum", "method": {"name": "r²SCAN, from the harmonic vibrations at Γ and the Born charges", "program": "dft", "known_error": "In our tests of r²SCAN on 200 measured infrared and Raman lines of 41 crystals, half of the frequencies were within 1.6% and nine in ten within 7%, soft ones worst, but no intensity was compared with a measurement."}, "notes": ["By symmetry, the optical modes are 6Ag + 3B1g + 6B2g + 6B3g, seen in Raman spectra alone; 13B1u + 11B2u + 11B3u, seen in infrared spectra alone; and 7Au, seen in neither.", "Only a few kinds of bond are examined in naming a mode's motion, so it may also stretch others.", "The lines are at their harmonic, transverse frequencies, and a negative one is imaginary. Stability away from Γ wasn't calculated. Intensities are areas, averaged over directions and for a mole of the formula as it's written. A relative one has the largest as 100, and is null where symmetry forbids the line. Brackets give the direction of the field that is absorbed. Only the main shares of the kinetic energy are given.", "The values leave out spin–orbit coupling.", "The remaining notes are on the crystal's structure and ground state.", "In a wide-gap oxide of Ti, V, Nb, Ta, Mo or W, the gap in r²SCAN is typically 0 to 15% below the measured edge of absorption, by our tests."], "caution": "Some of these results are doubtful; see the notes after them.", "structure": {"cell": {"a": 7.226, "b": 7.263, "c": 10.255}, "sites": [["Y", "4a", 0, 0, 0], ["Y", "4c", 0.25, 0.25, 0.25], ["Ti", "4b", 0, 0, 0.5], ["Sn", "4d", 0.25, 0.25, 0.75], ["O", "4e", 0, 0.25, 0.1265], ["O", "4e", 0, 0.25, 0.4303], ["O", "4e", 0, 0.25, 0.8435], ["O", "16j", 0.2039, 0.0354, 0.6246]], "relaxed_in": "r²SCAN", "starting_structure": "a calculated one from the Materials Project"}, "values": {"infrared_active_lines": 35, "strongest_line_cm-1": null, "as_calculated_for_the_unstable_structure": {"strongest_line_cm-1": 387, "its_intensity_km_per_mol": 1675, "total_intensity_km_per_mol": 13355, "highest_polar_longitudinal_frequency_cm-1": 722, "lines": [{"frequency_cm-1": -87, "symmetry": "B2u (∥ b)", "relative_intensity": 71, "raman_active": false, "kinetic_energy": "Ti 89%", "motion": "stretches Ti–O"}, {"frequency_cm-1": -53, "symmetry": "B3u (∥ a)", "relative_intensity": 2, "raman_active": false, "kinetic_energy": "Y 95%"}, {"frequency_cm-1": 28, "symmetry": "B1u (∥ c)", "relative_intensity": 27, "raman_active": false, "kinetic_energy": "Y 73%, O 24%"}, {"frequency_cm-1": 57, "symmetry": "Au", "relative_intensity": null, "raman_active": false, "kinetic_energy": "Y 94%"}, {"frequency_cm-1": 91, "symmetry": "B3u (∥ a)", "relative_intensity": 23, "raman_active": false, "kinetic_energy": "Y 59%, Sn 27%"}, {"frequency_cm-1": 100, "symmetry": "B2u (∥ b)", "relative_intensity": 0, "raman_active": false, "kinetic_energy": "Y 93%"}, {"frequency_cm-1": 110, "symmetry": "Au", "relative_intensity": null, "raman_active": false, "kinetic_energy": "Y 88%"}, {"frequency_cm-1": 121, "symmetry": "B1u (∥ c)", "relative_intensity": 0, "raman_active": false, "kinetic_energy": "Y 47%, Sn 28%, Ti 17%"}, {"frequency_cm-1": 133, "symmetry": "B3u (∥ a)", "relative_intensity": 46, "raman_active": false, "kinetic_energy": "Sn 42%, Y 25%, O 19%"}, {"frequency_cm-1": 136, "symmetry": "B2u (∥ b)", "relative_intensity": 6, "raman_active": false, "kinetic_energy": "Y 52%, Ti 25%, Sn 17%"}, {"frequency_cm-1": 140, "symmetry": "B1u (∥ c)", "relative_intensity": 4, "raman_active": false, "kinetic_energy": "O 40%, Sn 27%, Y 25%"}, {"frequency_cm-1": 141, "symmetry": "Au", "relative_intensity": null, "raman_active": false, "kinetic_energy": "Sn 70%, O 22%"}, {"frequency_cm-1": 169, "symmetry": "B3u (∥ a)", "relative_intensity": 5, "raman_active": false, "kinetic_energy": "Sn 48%, Y 33%, O 16%"}, {"frequency_cm-1": 173, "symmetry": "B2u (∥ b)", "relative_intensity": 0, "raman_active": false, "kinetic_energy": "Y 81%"}, {"frequency_cm-1": 194, "symmetry": "B1u (∥ c)", "relative_intensity": 2, "raman_active": false, "kinetic_energy": "Y 67%, O 27%"}, {"frequency_cm-1": 203, "symmetry": "Au", "relative_intensity": null, "raman_active": false, "kinetic_energy": "O 60%, Ti 35%"}, {"frequency_cm-1": 212, "symmetry": "B2u (∥ b)", "relative_intensity": 67, "raman_active": false, "kinetic_energy": "O 76%"}, {"frequency_cm-1": 216, "symmetry": "B3u (∥ a)", "relative_intensity": 19, "raman_active": false, "kinetic_energy": "O 37%, Sn 26%, Y 22%"}, {"frequency_cm-1": 217, "symmetry": "B1u (∥ c)", "relative_intensity": 50, "raman_active": false, "kinetic_energy": "O 46%, Sn 35%"}, {"frequency_cm-1": 228, "symmetry": "B2g", "relative_intensity": null, "raman_active": true, "kinetic_energy": "O 100%"}, {"frequency_cm-1": 247, "symmetry": "B1g", "relative_intensity": null, "raman_active": true, "kinetic_energy": "O 100%"}, {"frequency_cm-1": 257, "symmetry": "B1u (∥ c)", "relative_intensity": 4, "raman_active": false, "kinetic_energy": "O 56%, Sn 20%, Y 18%"}, {"frequency_cm-1": 266, "symmetry": "Ag", "relative_intensity": null, "raman_active": true, "kinetic_energy": "O 100%"}, {"frequency_cm-1": 274, "symmetry": "B3g", "relative_intensity": null, "raman_active": true, "kinetic_energy": "O 100%"}, {"frequency_cm-1": 280, "symmetry": "B2g", "relative_intensity": null, "raman_active": true, "kinetic_energy": "O 100%"}, {"frequency_cm-1": 284, "symmetry": "B3u (∥ a)", "relative_intensity": 15, "raman_active": false, "kinetic_energy": "O 95%"}, {"frequency_cm-1": 291, "symmetry": "B2u (∥ b)", "relative_intensity": 27, "raman_active": false, "kinetic_energy": "O 75%, Ti 20%"}, {"frequency_cm-1": 298, "symmetry": "B3u (∥ a)", "relative_intensity": 12, "raman_active": false, "kinetic_energy": "O 87%"}, {"frequency_cm-1": 313, "symmetry": "Au", "relative_intensity": null, "raman_active": false, "kinetic_energy": "O 88%"}, {"frequency_cm-1": 315, "symmetry": "B2u (∥ b)", "relative_intensity": 0, "raman_active": false, "kinetic_energy": "O 82%"}, {"frequency_cm-1": 322, "symmetry": "B1u (∥ c)", "relative_intensity": 8, "raman_active": false, "kinetic_energy": "Y 51%, O 32%"}, {"frequency_cm-1": 332, "symmetry": "B3g", "relative_intensity": null, "raman_active": true, "kinetic_energy": "O 100%"}, {"frequency_cm-1": 340, "symmetry": "B1g", "relative_intensity": null, "raman_active": true, "kinetic_energy": "O 100%"}, {"frequency_cm-1": 351, "symmetry": "B1u (∥ c)", "relative_intensity": 41, "raman_active": false, "kinetic_energy": "Ti 38%, Y 30%, Sn 16%"}, {"frequency_cm-1": 359, "symmetry": "Ag", "relative_intensity": null, "raman_active": true, "kinetic_energy": "O 100%"}, {"frequency_cm-1": 361, "symmetry": "B2u (∥ b)", "relative_intensity": 91, "raman_active": false, "kinetic_energy": "O 48%, Sn 28%"}, {"frequency_cm-1": 387, "symmetry": "B3u (∥ a)", "relative_intensity": 100, "raman_active": false, "kinetic_energy": "Ti 44%, O 32%"}, {"frequency_cm-1": 389, "symmetry": "B1u (∥ c)", "relative_intensity": 53, "raman_active": false, "kinetic_energy": "O 47%, Ti 20%, Sn 17%"}, {"frequency_cm-1": 416, "symmetry": "B2u (∥ b)", "relative_intensity": 4, "raman_active": false, "kinetic_energy": "O 90%"}, {"frequency_cm-1": 418, "symmetry": "B3g", "relative_intensity": null, "raman_active": true, "kinetic_energy": "O 100%"}, {"frequency_cm-1": 427, "symmetry": "Ag", "relative_intensity": null, "raman_active": true, "kinetic_energy": "O 100%"}, {"frequency_cm-1": 428, "symmetry": "B1u (∥ c)", "relative_intensity": 5, "raman_active": false, "kinetic_energy": "O 76%"}, {"frequency_cm-1": 433, "symmetry": "B2g", "relative_intensity": null, "raman_active": true, "kinetic_energy": "O 100%"}, {"frequency_cm-1": 435, "symmetry": "Au", "relative_intensity": null, "raman_active": false, "kinetic_energy": "Ti 37%, O 33%, Sn 22%"}, {"frequency_cm-1": 446, "symmetry": "B1u (∥ c)", "relative_intensity": 20, "raman_active": false, "kinetic_energy": "O 68%, Ti 22%"}, {"frequency_cm-1": 448, "symmetry": "B3u (∥ a)", "relative_intensity": 1, "raman_active": false, "kinetic_energy": "O 84%"}, {"frequency_cm-1": 462, "symmetry": "B1u (∥ c)", "relative_intensity": 5, "raman_active": false, "kinetic_energy": "O 44%, Ti 41%"}, {"frequency_cm-1": 504, "symmetry": "Ag", "relative_intensity": null, "raman_active": true, "kinetic_energy": "O 100%"}, {"frequency_cm-1": 524, "symmetry": "B2u (∥ b)", "relative_intensity": 22, "raman_active": false, "kinetic_energy": "O 86%", "motion": "stretches Ti–O"}, {"frequency_cm-1": 539, "symmetry": "B3g", "relative_intensity": null, "raman_active": true, "kinetic_energy": "O 100%"}, {"frequency_cm-1": 544, "symmetry": "B3g", "relative_intensity": null, "raman_active": true, "kinetic_energy": "O 100%", "motion": "stretches Ti–O"}, {"frequency_cm-1": 546, "symmetry": "B1g", "relative_intensity": null, "raman_active": true, "kinetic_energy": "O 100%", "motion": "stretches Sn–O and Ti–O"}, {"frequency_cm-1": 549, "symmetry": "Ag", "relative_intensity": null, "raman_active": true, "kinetic_energy": "O 100%"}, {"frequency_cm-1": 560, "symmetry": "B2g", "relative_intensity": null, "raman_active": true, "kinetic_energy": "O 100%", "motion": "stretches Sn–O"}, {"frequency_cm-1": 562, "symmetry": "B2g", "relative_intensity": null, "raman_active": true, "kinetic_energy": "O 100%"}, {"frequency_cm-1": 579, "symmetry": "B1u (∥ c)", "relative_intensity": 30, "raman_active": false, "kinetic_energy": "O 90%", "motion": "stretches Sn–O"}, {"frequency_cm-1": 585, "symmetry": "B3u (∥ a)", "relative_intensity": 32, "raman_active": false, "kinetic_energy": "O 94%", "motion": "stretches Sn–O"}, {"frequency_cm-1": 645, "symmetry": "B2u (∥ b)", "relative_intensity": 3, "raman_active": false, "kinetic_energy": "O 96%", "motion": "stretches Ti–O and Sn–O"}, {"frequency_cm-1": 663, "symmetry": "Au", "relative_intensity": null, "raman_active": false, "kinetic_energy": "O 96%", "motion": "stretches Sn–O and Ti–O"}, {"frequency_cm-1": 692, "symmetry": "B3u (∥ a)", "relative_intensity": 0, "raman_active": false, "kinetic_energy": "O 95%", "motion": "stretches Sn–O"}, {"frequency_cm-1": 747, "symmetry": "B2g", "relative_intensity": null, "raman_active": true, "kinetic_energy": "O 100%", "motion": "stretches Sn–O"}, {"frequency_cm-1": 762, "symmetry": "Ag", "relative_intensity": null, "raman_active": true, "kinetic_energy": "O 100%", "motion": "stretches Sn–O and Ti–O"}, {"frequency_cm-1": 785, "symmetry": "B3g", "relative_intensity": null, "raman_active": true, "kinetic_energy": "O 100%", "motion": "stretches Ti–O"}]}}, "ground_state": {"method": "r²SCAN", "program": "dft", "energy_above_hull_meV_per_atom": 10, "magnetic_order": "none"}, "notes_on_the_results": {"notes": ["The second strongest line, at 361 cm⁻¹, is 91% as strong as the strongest, so a small error could make them change places. No line or strength counts as a value, since the structure is unstable.", "The Born charges, as means over directions and each element's atoms, are 3.91 for Y, 6.01 for Ti, 4.44 for Sn and −2.61 for O. A line's dipole needn't follow from the mean Born charges, since their principal values run from −5.06 to −1.66 for O.", "An imaginary frequency means that in r²SCAN the crystal would distort along that vibration. Moving the atoms along the vibration at 87i cm⁻¹ would lower the space group to Ima2."]}, "run_times": {"this_property": ["r²SCAN DFPT Γ-point phonons, permittivity and Born charges with their ground state (22 atoms, 48 k-points, further k-points of its own for the field's response): 52 s on 16 vCPUs (AMD EPYC)."]}}